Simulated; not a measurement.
{"formula": "Y2RhAu3Al4", "space_group": "P-4m2", "property": "Mössbauer parameters", "of": {"nucleus": "197Au"}, "method": {"name": "r²SCAN", "program": "dft", "known_error": "Those of linear gold(I) were 11 to 38% too small, and those of square-planar gold(III) up to 1.9 mm/s off, most of all where the measured one is near zero."}, "notes": ["Spin–orbit coupling is left out, which can move the gradients at and beside Au. In our tests it moved some heavy elements' by next to nothing, and Bi's in Bi₂Se₃ by over half.", "The line was fitted to shifts from −1.47 to +2.45 mm/s, so one outside that range may be further off."], "structure": {"cell": {"a": 4.211, "c": 10.647}, "sites": [["Y", "2g", 0, 0.5, 0.2474], ["Rh", "1a", 0, 0, 0], ["Au", "1b", 0.5, 0.5, 0], ["Au", "2g", 0, 0.5, 0.6394], ["Al", "1c", 0.5, 0.5, 0.5], ["Al", "1d", 0, 0, 0.5], ["Al", "2g", 0, 0.5, 0.8727]], "relaxed_in": "r²SCAN", "starting_structure": "a calculated one from the Alexandria database"}, "values": {"sites": {"Au1": {"isomer_shift_mm_per_s": null, "quadrupole_splitting_mm_per_s": 0.35, "Vzz_1e21_V_per_m2": 3.28, "asymmetry": 0, "Vzz_axis": "along c"}, "Au2": {"isomer_shift_mm_per_s": null, "quadrupole_splitting_mm_per_s": 0.66, "Vzz_1e21_V_per_m2": 6.08, "asymmetry": 0.43, "Vzz_axis": "along c (towards a neighbouring Al)"}}}, "ground_state": {"method": "r²SCAN", "program": "dft", "energy_above_hull_meV_per_atom": 65, "magnetic_order": "none"}, "notes_on_the_results": {"notes": ["The parameters are for atoms at rest. Velocities are for the γ ray of 77.3 keV. The splitting has the sign of eQVzz, for the ground level's tabulated quadrupole moment Q of +547 mb (Stone, IAEA, INDC(NDS)-0833, 2021). A site's number counts its element's sites in the structure's order.", "At Au1 the isomer shift comes out as +3.96 mm/s.", "At Au2 the isomer shift comes out as +5.69 mm/s.", "By Löwdin's projections in the DFT code, Au1's d orbitals hold 9.53 electrons, and dxy + dx²−y² − (dxz + dyz)/2 − dz² is −0.02, with z along the axis of Vzz; Au2's d orbitals hold 9.53 electrons, and dxy + dx²−y² − (dxz + dyz)/2 − dz² is +0.01, with z along the axis of Vzz. These counts move charge from anions to cations, so they compare only between sites with like neighbours, and to about 0.03 electron. A positive imbalance makes Vzz more positive, but uneven p orbitals, which aren't counted, often outweigh it.", "The isomer shift is against a source in Pt, from the density at the nucleus by a straight line that is fitted to the measured shifts of 12 sites. It misses those by nearly a fifth of their range, so the shift isn't given as a value."]}, "run_times": {"this_property": ["r²SCAN single point with electric field gradients (10 atoms, 2,250 k-points): 1.8 min on 4 vCPUs (Intel Xeon).", "r²SCAN single point with electric field gradients on a coarser k-mesh as a check (10 atoms, 968 k-points): 2.0 min on 4 vCPUs (Intel Xeon).", "r²SCAN single point (10 atoms, 576 k-points): 35 s on 4 vCPUs (AMD EPYC).", "Together these used 17 vCPU-minutes."]}}